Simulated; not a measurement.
{"formula": "Nb2MoO8", "space_group": "P1", "property": "point defect", "of": {"defect": "interstitial Nb"}, "method": {"name": "r²SCAN supercell at one k-point, searched from several starting structures in PBEsol, corrected for its size, and set against HSE06's band edges", "program": "VASP 6.6.1, with our DFT code for the band edges and the permittivity, and pydefect 0.10.1 for the correction"}, "notes": ["Charges from +5 to +1 were calculated, in a supercell of 88 atoms whose images lie 11.1 Å apart. There, at one mean-value k-point, away from Γ, VASP relaxed eleven defect structures with PBEsol, and then, with r²SCAN, the best at each charge that the defect held. A relaxation stops, often at its first step in the second functional, once it is predicted to gain under 4 meV more in the first or 8 meV in the second, and that gain is counted. One that runs out of steps may have up to 50 meV left. The size correction (after Kumagai and Oba) uses a static permittivity of 11 to 36 by axis.", "Each charge's spin was chosen at a k-point that splits degenerate levels, and in PBEsol unless another came close there, so a higher one may be the true one. Only its likeliest places were calculated, so a lower one may have been missed. Only the nearest neighbours are listed, so longer bonds may be left out.", "The remaining notes are on the crystal's structure and ground state.", "The gap in r²SCAN is typically 20 to 30% too narrow, by our tests."], "caution": "Some of these results are doubtful; see the notes after them.", "values": {"stable_charges": null, "transition_levels": null}, "structure": {"cell": {"a": 3.855, "b": 3.982, "c": 10.274, "alpha": 89.59, "beta": 79.19, "gamma": 89.85}, "sites": [["Nb", "1a", 0, 0, 0], ["Nb", "1a", 0.3686, 0.1323, 0.2625], ["Mo", "1a", 0.2764, 0.1532, 0.6317], ["O", "1a", 0.1059, 0.0658, 0.8135], ["O", "1a", 0.238, 0.5828, 0.6315], ["O", "1a", 0.2877, 0.0742, 0.4492], ["O", "1a", 0.3681, 0.5784, 0.2603], ["O", "1a", 0.4761, 0.0607, 0.0486], ["O", "1a", 0.7226, 0.0939, 0.6315], ["O", "1a", 0.8936, 0.072, 0.2135], ["O", "1a", 0.9983, 0.5542, 0.0014]], "relaxed_in": "r²SCAN", "starting_structure": "a calculated one from the Alexandria database"}, "ground_state": {"method": "r²SCAN", "program": "our DFT code", "energy_above_hull_meV_per_atom": 14, "magnetic_order": "none"}, "notes_on_the_results": {"notes": ["The band edges are HSE06's, by our DFT code, 3.3 eV apart. Aligned by the mean electrostatic potential, HSE06's valence-band top lies 0.69 eV below r²SCAN's, and its conduction-band bottom 0.30 eV above r²SCAN's, whose gap is 2.30 eV with the supercell's settings. Unless it is said below, a deep level stays put while those edges move, so its depth changes by that edge's shift.", "The defect's levels aren't settled, since at a charge of +5 a run didn't finish or didn't settle.", "The study goes on without counting those runs of the defect, so none of the numbers below is settled. As the Fermi level rises through the gap, the defect's charge goes from +5 to +4, then +3, then +2, then +1, then 0. (+5/+4) lies 1.90 eV above the valence-band top and 1.40 eV below the conduction-band bottom: its electron traps itself on a single Mo (one with 6 O neighbours). That comes from the closed shell's own orbital, counted from the band edge, which avoids the self-interaction that spreads such a carrier. This level moves with that edge, so HSE06's shift is no part of its depth. (+4/+3) isn't settled: at a charge of +3, a further electron may well be held like the one before it, but this method can't show by how much. (+3/+2) isn't settled: at a charge of +3, a further electron may well be held like the one before it, but this method can't show by how much. (+2/+1) isn't settled: at a charge of +2, a further electron may well be held like the one before it, but this method can't show by how much. (+1/0) isn't settled: at a charge of +1, a further electron may well be held like the one before it, but this method can't show by how much. It isn't known whether the defect can turn negative.", "At a charge of +5, it has 6 O at 1.97 to 2.12 Å, and 4 O atoms have moved 0.7 to 0.8 Å towards it. At a charge of +4 the defect has the trapped electron. 60% of its orbital is on one Mo, with 7% on another Mo nearby. The first Mo's 6 bonds to O, of 1.69 to 2.71 Å, change by between −0.01 and +0.11 Å.", "Formation energy, not settled: 0.62 eV with the Fermi level in mid-gap (−7.61 eV at the valence-band top and 6.77 eV or less at the conduction-band bottom), under the conditions of growth that favour the defect most, with a chemical potential, counted from the element at 0 K, of −7.10 eV for Nb, in equilibrium with solid MoO₃ from the Materials Project, solid Nb₁₂MoO₃₃ (structure by analogy) and solid Mo₉O₂₆ from the Materials Project. Under the conditions that favour it least, it costs 0.30 eV more. Where the energy is below zero, the defect would form until it had moved the Fermi level. These energies put the crystal 14 meV per atom above its competing phases of other formulas, which is within the functional's error, so it is taken as level with them, which narrows the chemical potentials' range or fixes them.", "At a charge of +4 the defect can capture a hole from the valence-band top, which frees 1.90 eV. Its luminescence isn't settled, since its levels aren't, so these numbers are only for information. The atoms then move, by 2.2 amu^½ Å in mass-weighted distance, and give 0.84 eV to phonons, so the emission peaks at 1.05 eV. Of that relaxation, 0.35 eV is the correction for the cell's size, mostly for the ions' polarisation beyond it. The motion and its forces are only those within the cell. By the forces that set off that motion, the phonons' mean energy is 83 meV, and so the Huang–Rhys factor is 10. That makes the band 0.62 eV wide at half its height in the cold, and 0.65 eV at 300 K. The two states' parabolas cross 0.33 eV up, which is the classical barrier to capture without light. Any error in HSE06's gap passes into these energies.", "At a charge of +5 at least one starting structure didn't settle, or rearranged the whole cell, and is left out. Where Nb has a partly filled d or f shell, its levels are less sure, since r²SCAN misplaces such a shell. At a charge of +5 the correction for the cell's size is 1.9 eV. It takes the charge as a point, and hasn't been tested here at so high a charge, so what rests on that state is less sure than usual.", "These further numbers aren't settled. By r²SCAN's own states, at +5, +4 and +3, without the trapped one, (+4/+3) lies 0.05 eV below the conduction-band bottom. A carrier in a wide orbital is counted from its band edge there, and moves with it from r²SCAN to HSE06. The energy of so spread an electron depends on the cell. At its one k-point, the perfect crystal's lowest empty level lies 0.27 eV above the conduction-band bottom."], "on_the_method": {"known_error": "This sort of defect wasn't checked systematically, but donors' levels deeper than 0.1 eV were 0.4 eV from measured ones on average, and anion vacancies' 0.6 eV; formation energies were 0.5 eV off for Schottky and Frenkel pairs, nearly all in halides, and a like calculation of neutral oxygen vacancies was 0.8 eV off."}}, "run_times": {"this_property": ["Our DFT code, r²SCAN single point (11 atoms, 60 k-points): 9 s on 4 vCPUs (AMD EPYC).", "Our DFT code, HSE06 single point with band energies (11 atoms, 60 k-points, bands at 4 k-points): 82 s on 16 vCPUs (AMD EPYC).", "Our DFT code, r²SCAN single point with band energies (11 atoms, 128 k-points, bands at 4 k-points): 18 s on 4 vCPUs (AMD EPYC).", "Our DFT code, r²SCAN DFPT Γ-point phonons, permittivity and Born charges with their ground state (11 atoms, 112 k-points, further k-points of its own for the field's response): 43 s on 16 vCPUs (AMD EPYC).", "pydefect, finite-size charge corrections, 19 runs: 3 to 8 s each on 4 vCPUs (AMD EPYC), summing to 79 s.", "Its runs, timed or not, include those on the perfect crystal, and any on an element, but not those behind its hull of competing phases."]}}